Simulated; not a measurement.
{"formula": "CaMgIn6", "space_group": "P4/mmm", "property": "Bader charges", "method": {"name": "r²SCAN, with Bader's analysis of the density", "program": "our DFT code", "known_error": "In our tests on over 100 crystals, our DFT code's and VASP's mean charges of an element differed by 0.01 e in the median, and by about 0.3 e at most, in perchlorates, where our DFT code's match a calculation with all the electrons."}, "notes": ["Sites are numbered by element in the order of the structure's list, and are given only where an element's atoms differ by 0.05 e or more.", "A Bader charge is not an oxidation state: in a salt it's usually smaller, and in an alloy it also counts how the atoms share the space.", "Our own script averages the atoms' charges, and gives any maximum of the density on a bond between two like atoms of a non-metal or metalloid to those atoms.", "Electrons between the atoms, as in an electride, count as an atom's unless the density has a maximum there."], "structure": {"cell": {"a": 6.645, "c": 4.544}, "sites": [["Ca", "1a", 0, 0, 0], ["Mg", "1c", 0.5, 0.5, 0], ["In", "2f", 0, 0.5, 0], ["In", "4k", 0.2578, 0.2578, 0.5]], "relaxed_in": "r²SCAN", "starting_structure": "a calculated one from the Alexandria database"}, "values": {"mean_charges_e": {"Ca": 1.31, "Mg": 1.47, "In": -0.46}, "charges_of_unlike_sites_e": {"In1": -0.39, "In2": -0.5}, "mean_basin_volumes_Å3": {"Ca": 14.6, "Mg": 8.3, "In": 29.6}}, "ground_state": {"method": "r²SCAN", "program": "our DFT code", "energy_above_hull_meV_per_atom": 33, "magnetic_order": "none"}, "notes_on_the_results": {"notes": ["The remaining notes are on the crystal's structure and ground state.", "The crystal's relaxation began in space group Cmmm with 8 atoms in the primitive cell, and ended within 0.03 Å of the higher symmetry of space group P4/mmm."]}, "run_times": {"this_property": ["Our DFT code, r²SCAN single point with Bader charges (8 atoms, 448 k-points): 24 s on 4 vCPUs (AMD EPYC)."]}}